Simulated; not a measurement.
{"formula": "Sc3RuGa3Sn2", "space_group": "P-62m", "property": "plasma frequency and Fermi velocity", "method": {"name": "r²SCAN", "program": "The DFT code and BoltzTraP2 26.3.1", "known_error": "In our tests on 28 metals, its plasma frequencies missed the measured ones by 13% in the median and were mostly too high, most of all in the magnets Fe and FeSn, at 1.7 and 2.6 times the measured."}, "notes": ["BoltzTraP2 interpolated the bands from 252 irreducible k-points. The sums over the Fermi surface are at 300 K, without spin–orbit coupling. The plasma frequency is Drude's, unscreened. All electrons are taken to have one mean free path λ, which isn't calculated. Correlations that make electrons heavier are left out."], "values": {"plasma_frequency_eV": 1.95, "rms_fermi_velocity_1e5_m_per_s": 3.34, "resistivity_times_mean_free_path_1e-16_ohm_m2": 47.3, "lowest_plasma_frequency_eV": 1.67, "highest_plasma_frequency_eV": 2.08, "resistivity_times_mean_free_path_along_best_axis_1e-16_ohm_m2": 43.5, "resistivity_times_mean_free_path_along_worst_axis_1e-16_ohm_m2": 57.3}, "structure": {"cell": {"a": 6.989, "c": 4.174}, "sites": [["Sc", "3f", 0.3849, 0, 0], ["Ru", "1a", 0, 0, 0], ["Ga", "3g", 0.7752, 0, 0.5], ["Sn", "2d", "1/3", "2/3", 0.5]], "relaxed_in": "r²SCAN", "starting_structure": "a calculated one from the Alexandria database"}, "ground_state": {"method": "r²SCAN", "program": "dft", "energy_above_hull_meV_per_atom": 35, "magnetic_order": "none"}, "notes_on_the_results": {"notes": ["The plasma frequency is 2.08 eV in the ab plane and 1.67 along c, with a root mean square of 1.95. On their own k-mesh, these sums have 0.26 states per eV and atom at the Fermi level.", "The resistivity times λ is 43.5 × 10⁻¹⁶ Ω m² in the ab plane and 57.3 along c, with a harmonic mean of 47.3."]}, "run_times": {"this_property": ["r²SCAN single point with band energies (9 atoms, 360 k-points, bands at 48 k-points): 24 s on 4 vCPUs (AMD EPYC).", "r²SCAN single point with band energies, 4 runs (9 atoms, 360 k-points): from 11 s (bands at 126 k-points) to 21 s (bands at 320 k-points) on 16 vCPUs (AMD EPYC), summing to 67 s.", "BoltzTraP2, band interpolation and Boltzmann transport, 3 runs (9 atoms, 6 bands): from 3 s (48 irreducible k-points) to 4 s (252 irreducible k-points) on 4 vCPUs (AMD EPYC), summing to 10 s.", "Together these used 20 vCPU-minutes."]}}